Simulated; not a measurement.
{"formula": "CsRb4K3F8", "space_group": "R-3m", "property": "effective masses", "method": {"name": "r²SCAN without spin–orbit coupling or phonons, as the bare bands' conductivity masses, averaged over each edge's carriers at 300 K", "program": "The DFT code and BoltzTraP2 26.3.1", "known_error": "We have no test on bands as narrow as its holes', whose masses depend strongly on the functional, and whose real carriers often hop as small polarons, while in our tests the electrons' masses of 12 semiconductors were 8% off HSE06's."}, "notes": ["A carrier's mass is the harmonic mean over directions.", "The distance to the next band is the least at one k-point, among the states within 0.1 eV of the edge.", "Spin–orbit coupling splits a degenerate valence top, and can make the holes' density-of-states mass lighter.", "The calculated cell is nearly 4 copies of a smaller one. That folds the bands, so the next band can be the same one, brought from another wavevector.", "The remaining notes are on the crystal's structure and ground state.", "The gap of a halide in r²SCAN is typically 25 to 35% too narrow, by our tests."], "structure": {"cell": {"a": 7.891, "c": 19.332}, "sites": [["Cs", "3a", 0, 0, 0], ["Rb", "3b", 0, 0, 0.5], ["Rb", "9d", 0.5, 0, 0.5], ["K", "9e", 0.5, 0, 0], ["F", "6c", 0, 0, 0.2542], ["F", "18h", 0.1594, 0.8406, 0.5848]], "relaxed_in": "r²SCAN", "starting_structure": "a calculated one from the Alexandria database"}, "values": {"electron_mass_mₑ": 0.5, "electron_density_of_states_mass_mₑ": 0.5, "effective_density_of_conduction_states_at_300_K_per_cm3": 8.8e+18, "distance_to_the_next_conduction_band_eV": 0.99, "hole_mass_mₑ": 3.0, "hole_masses_by_direction_mₑ": {"in the ab plane": 3.0, "along c": 3.1}, "hole_density_of_states_mass_mₑ": 17, "effective_density_of_valence_states_at_300_K_per_cm3": 1.8e+21, "distance_to_the_next_valence_band_eV": 0.0}, "ground_state": {"method": "r²SCAN", "program": "dft", "energy_above_hull_meV_per_atom": 19, "magnetic_order": "none"}, "notes_on_the_results": {"notes": ["Two bands meet at the valence top, to within 5 meV."]}, "run_times": {"this_property": ["r²SCAN single point with band energies, 3 runs (16 atoms, 3×3×3 k-mesh): from 6 s (bands at 1 k-point) to 27 s (bands at 28 k-points) on 4 vCPUs (Intel Xeon), summing to 47 s.", "r²SCAN single point with band energies, 4 runs (16 atoms, 3×3×3 k-mesh): from 8 s (bands at 168 k-points) to 15 s (bands at 320 k-points) on 16 vCPUs, summing to 41 s.", "BoltzTraP2, band interpolation and Boltzmann transport (16 atoms, 13 bands, 465 irreducible k-points): 22 s on 4 vCPUs (Intel Xeon).", "Together these used 16 vCPU-minutes."]}}